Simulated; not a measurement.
{"formula": "SrMg3TiN4", "space_group": "I4_1/a", "property": "point defect", "of": {"defect": "Al on Ti's site"}, "method": {"name": "r²SCAN supercell at one k-point, searched from several starting structures in PBEsol, relaxed in VASP, given its energies by single points in our DFT code, corrected for its size, and set against HSE06's band edges", "program": "VASP 6.6.1 for the supercells' structures, with our DFT code for their energies, our DFT code for the band edges and the permittivity, and pydefect 0.10.1 for the correction", "known_error": "Twenty-four acceptors' levels were 0.26 eV from measured ones on average, and mostly too deep, and localised holes were up to 0.8 eV too deep; formation energies were 0.5 eV off for Schottky and Frenkel pairs, nearly all in halides, and a like calculation of neutral oxygen vacancies was 0.8 eV off. All those tests but the oxygen vacancies' had VASP's energies for the supercells, and not our DFT code's. The cells weren't relaxed again in our DFT code, which would usually change the energies only slightly. A capture's relaxation and emission peak are more sensitive to that."}, "notes": ["Charges from +1 to −1 were calculated, in a supercell of 72 atoms whose images lie 10.8 Å apart. There, at one mean-value k-point, away from Γ, VASP relaxed eight defect structures with PBEsol, and then, with r²SCAN, the best at each charge that the defect held. A relaxation stops, often at its first step in the second functional, once it is predicted to gain under 4 meV more in the first or 8 meV in the second, and that gain is counted. One that runs out of steps may have up to 50 meV left. The size correction (after Kumagai and Oba) uses a static permittivity of 15 to 22 by axis.", "The remaining notes are on the crystal's structure and ground state.", "The gap in r²SCAN is typically 20 to 30% too narrow, by our tests."], "caution": "Some of these results are doubtful; see the notes after them.", "values": {"host_band_gap_eV": 3.59, "stable_charges": [0, -1], "further_charges_may_be_stable": true, "transition_levels": [{"charges": "0/-1", "above_valence_band_eV": 0.66, "below_conduction_band_eV": 2.94, "kind": "hole localised at the defect"}], "formation_energy_with_fermi_level_at_valence_band_top_eV": {"0": 1.27, "-1": 1.93}, "formation_energy_with_fermi_level_in_mid_gap_eV": 0.13, "growth_for_these_energies": {"favours_the_defect": "most", "chemical_potentials_from_elements_at_0_K_eV": {"Al": -2.5, "Ti": -4.12}, "in_equilibrium_with": ["N₂ gas at 1000 K and 1 bar", "solid Mg₃N₂ from the Materials Project", "solid SrMg₂N₂ from the Materials Project", "solid SrMg₂Al₂N₄ from our own calculations"]}, "unpaired_electrons": {"0": 1, "-1": 0}, "capture_of_a_carrier": {"charge_before": 0, "captures": "electron", "zero_phonon_line_eV": 2.94, "relaxation_energy_eV": 0.46, "mean_phonon_energy_meV": 62, "huang_rhys_factor": 7.4, "classical_barrier_to_nonradiative_capture_eV": 3.31, "emission_peak_if_radiative_eV": 2.48, "emission_width_at_300_K_eV": 0.44}}, "structure": {"origin_choice": 2, "cell": {"a": 11.845, "c": 13.731}, "sites": [["Sr", "16f", 0.2446, 0.0042, 0.3155], ["Mg", "16f", 0.0158, 0.4021, 0.8177], ["Mg", "16f", 0.023, 0.4083, 0.5596], ["Mg", "16f", 0.0237, 0.4078, 0.0626], ["Ti", "16f", 0.0273, 0.4205, 0.31], ["N", "16f", 0.0631, 0.0862, 0.4276], ["N", "16f", 0.0657, 0.0787, 0.1943], ["N", "16f", 0.0758, 0.0759, 0.6864], ["N", "16f", 0.0848, 0.0837, 0.9422]], "relaxed_in": "r²SCAN", "starting_structure": "a guess, made by putting other elements into another crystal's structure, and relaxing or resizing it with learned potentials"}, "ground_state": {"method": "r²SCAN", "program": "our DFT code", "energy_above_hull_meV_per_atom": 0, "magnetic_order": "none"}, "notes_on_the_results": {"notes": ["Aligned by the mean electrostatic potential, HSE06's valence-band top lies 0.51 eV below r²SCAN's, and its conduction-band bottom 0.03 eV above r²SCAN's, whose gap is 3.06 eV with the supercell's settings. Unless it is said below, a deep level stays put while those edges move, so its depth changes by that edge's shift.", "The formation energies and levels are from single points in our DFT code with r²SCAN, at the same k-point, on the structures that VASP relaxed: the perfect cell's and the defect's at charges of 0 and −1, and also as the trapped hole distorts it. The elements' energies are our DFT code's too, as the chemical potentials are. The structures, the spins, the orbitals that decide which states count and the relaxation that follows a capture are VASP's. So are r²SCAN's own gap and band edges above.", "At the level (0/−1) the hole is localised on and around one N (one with 1 Al, 3 Mg and 2 Sr neighbours). Its energy is taken from the orbital that it empties, in the distorted cell with that orbital filled, since r²SCAN would spread it out, and moves with the valence-band top from r²SCAN to HSE06. It isn't known whether the defect can turn positive, since no starting structure put a second hole into the first one's distortion.", "At a charge of −1, it has 4 N at 1.91 to 1.96 Å, where Ti had 4 N at 1.93 Å. At a charge of 0 the defect has the localised hole. 42% of its orbital is on one N, with 20% on another N nearby. The first N's bond to Al, of 1.96 Å, hardly changes, its 3 bonds to Mg, of 2.00 to 2.09 Å, lengthen by 0.04 Å, and its 2 bonds to Sr, of 2.74 to 2.85 Å, lengthen by 0.08 Å.", "At a charge of 0 the defect can capture an electron from the conduction-band bottom, which frees 2.94 eV. The atoms then move, by 1.4 amu^½ Å in mass-weighted distance, and give 0.46 eV to phonons, so the emission peaks at 2.48 eV. Of that relaxation, 0.24 eV is the correction for the cell's size, mostly for the ions' polarisation beyond it. The motion and its forces are only those within the cell. By the forces that set off that motion, the phonons' mean energy is 62 meV, and so the Huang–Rhys factor is 7.4. That makes the band 0.40 eV wide at half its height in the cold, and 0.44 eV at 300 K. The two states' parabolas cross 3.3 eV up, which is the classical barrier to capture without light. Any error in HSE06's gap passes into these energies. Stiff modes rule the phonons' mean energy, so the Huang–Rhys factor is a lower bound. In our tests in GaN, this method's emission peaks were 0.15 to 0.9 eV too low.", "N₂ is taken as no richer than at 1000 K and 1 bar, and all else is at 0 K. With the Fermi level less than 1.67 eV below the conduction-band bottom its energy is below zero, so it would form until it had pushed the Fermi level back.", "Only the nearest neighbours are listed, so longer bonds may be left out. HSE06 often makes so wide a gap too narrow, by a few tenths of an eV or, in the widest, by over 2 eV, so levels may lie further from one edge or both than is given, and one just inside the true gap may be missed. The edges' error also passes into the formation energies of charged states, and of those with a shallow or localised carrier."]}, "run_times": {"this_property": ["Our DFT code, r²SCAN single point (72 atoms, 16 k-points): 14 s on 16 vCPUs (Intel Xeon).", "Our DFT code, HSE06 single point with band energies (72 atoms, 2×2×2 k-mesh, bands at 2 k-points): 4.5 min on 32 vCPUs (Intel Xeon).", "Our DFT code, r²SCAN single point with band energies (72 atoms, 3×3×3 k-mesh, bands at 4 k-points): 13 s on 16 vCPUs (AMD EPYC).", "Our DFT code, r²SCAN DFPT Γ-point phonons, permittivity and Born charges with their ground state (72 atoms, 16 k-points, further k-points of its own for the field's response): 10 min on 16 vCPUs (Intel Xeon).", "pydefect, finite-size charge corrections, 14 runs: 2 to 4 s each on 4 vCPUs (Intel Xeon), summing to 31 s.", "Our DFT code, r²SCAN single point, 4 runs (72 atoms, 1 k-point): from 20 s to 64 s (both of those: charged cell) on 4 vCPUs (Intel Xeon), summing to 2.5 min.", "Our DFT code, r²SCAN single point with band energies (72 atoms, 3×3×3 k-mesh, bands at 11 k-points): 2.3 min on 4 vCPUs (Intel Xeon).", "Its runs, timed or not, include those on the perfect crystal, and any on an element, but not those behind its hull of competing phases."]}}